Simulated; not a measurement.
{"formula": "SmRuSi", "space_group": "P4/nmm", "property": "Mössbauer parameters", "of": {"nucleus": "99Ru"}, "method": {"name": "r²SCAN", "program": "our DFT code", "known_error": "In our tests its isomer shifts missed 11 measured ones by 0.06 mm/s on average, of a range of 1.9."}, "notes": ["The parameters are for atoms at rest. Velocities are for the γ ray of 89.4 keV. The coupling is eQVzz, for the excited level's tabulated quadrupole moment Q of +231 mb (Stone, IAEA, INDC(NDS)-0833, 2021).", "The isomer shift is against Ru metal, from the density at the nucleus by a straight line that is fitted to the measured shifts of 11 sites. Four of those are complex ions, which we calculated in salts of our own choice. We haven't compared this nucleus's calculated couplings with measured ones. Any hyperfine field from the 4f moments of Sm is left out.", "The remaining notes are on the crystal's structure and ground state.", "Sm is calculated as trivalent, with its 4f electrons held in the core, so their moment and levels are left out. Its PAW file is pslibrary's, regenerated with an added f projector that was set by agreement with VASP."], "caution": "The crystal's structure or ground state is in some doubt; see the notes after the results.", "values": {"sites": {"Ru": {"isomer_shift_mm_per_s": -0.25, "quadrupole_coupling_mm_per_s": 0.44, "Vzz_1e21_V_per_m2": 5.71, "asymmetry": 0, "Vzz_axis": "along c"}}}, "structure": {"origin_choice": 2, "cell": {"a": 4.217, "c": 6.736}, "sites": [["Sm", "2c", 0.25, 0.25, 0.3189], ["Ru", "2a", 0.75, 0.25, 0], ["Si", "2c", 0.25, 0.25, 0.8216]], "relaxed_in": "r²SCAN", "starting_structure": "a measured one from the Crystallography Open Database"}, "ground_state": {"method": "r²SCAN", "program": "our DFT code", "energy_above_hull_meV_per_atom": 0, "magnetic_order_without_4f_moments": "none"}, "notes_on_the_results": {"notes": ["By Löwdin's projections, Ru's d orbitals hold 7.51 electrons, and dxy + dx²−y² − (dxz + dyz)/2 − dz² is −0.19, with z along the axis of Vzz. These counts move charge from anions to cations, so they compare only between sites with like neighbours, and to about 0.03 electron. A positive imbalance makes Vzz more positive, but uneven p orbitals, which aren't counted, often outweigh it.", "The remaining notes are on the crystal's structure and ground state.", "Learned potentials relaxed some other structures of this formula and put them higher, and DFT didn't calculate them, so one may still be lower."]}, "run_times": {"this_property": ["Our DFT code, r²SCAN single point with electric field gradients (6 atoms, 3,200 k-points): 6 s on 16 vCPUs (AMD EPYC).", "Our DFT code, r²SCAN single point with electric field gradients (6 atoms, 1,536 k-points): 16 s on 4 vCPUs (AMD EPYC).", "Our DFT code, r²SCAN single point (6 atoms, 720 k-points): 15 s on 4 vCPUs (AMD EPYC).", "Together these used 3.7 vCPU-minutes."]}}